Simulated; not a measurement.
{"formula": "Sc8C2N3", "space_group": "C2/m", "property": "surface energy and work function", "of": {"face": "(0 0 1)", "termination": "half a plane of N, with 3 Sc at 1.39 Å beneath it as cut"}, "method": {"name": "r²SCAN on a slab", "program": "dft", "known_error": "In our r²SCAN tests, work functions were 0.2 eV too low on average and up to 0.7 (37 faces of 16 crystals), and five elements' mean surface energies within 21% of measurement; compounds' are untested."}, "notes": ["The surface stress is rough: in our test on one face of a metal, it went from 0.8 to 1.9 N/m with the mesh and the thickness.", "The cut leaves half of one plane on each side, and a face that ends in a whole plane can have very different values.", "The cut breaks 32.6 Sc–Sc (3.30 to 3.48 Å) and 8.1 Sc–N (2.27 to 2.29 Å) bonds per nm², for the two new faces together.", "The slab is bare and stoichiometric. A learned potential (PET-OMat) chose its cut and starting positions, from which r²SCAN relaxed it. A reconstruction may have been missed, and no other thickness was tried."], "values": {"surface_energy_J_per_m2": 1.79, "work_function_eV": 4.33, "tensile_surface_stress_averaged_over_directions_N_per_m": -0.7, "outer_atoms_move_out_from_slab_middle_A": {"N": -0.41}}, "structure": {"cell": {"a": 11.286, "b": 6.529, "c": 5.632, "beta": 109.16}, "sites": [["Sc", "4i", 0.117, 0, 0.7409], ["Sc", "4i", 0.3793, 0, 0.28], ["Sc", "8j", 0.1252, 0.2398, 0.2626], ["C", "4i", 0.2517, 0, 0.5038], ["N", "2a", 0, 0, 0], ["N", "4h", 0, 0.2503, 0.5]], "relaxed_in": "r²SCAN", "starting_structure": "a calculated one from the Alexandria database", "slab": {"atoms": 52, "thickness_A": 10.6, "surface_cell": {"a": 6.52, "b": 11.3, "gamma": 90.1}}}, "ground_state": {"method": "r²SCAN", "program": "dft", "energy_above_hull_meV_per_atom": 23, "magnetic_order": "none"}, "notes_on_the_results": {"notes": ["Another cut of this face gives 1.82 J/m², as the mean of its two sides."]}, "run_times": {"this_property": ["The learned potential PET-OMat, first guess at the structure, which DFT may not use (13 atoms): 8 s on 4 vCPUs (Intel Xeon).", "The learned potential PET-OMat, screening and relaxations of candidate slabs, 3 runs (at most 112 atoms): from 50 s (1 face) to 4.8 min (14 faces) on 16 vCPUs, summing to 7.1 min.", "r²SCAN relaxation in a fixed cell (26 atoms, 36 k-points, cell with vacuum, 5 steps): 2.2 min on 4 vCPUs (Intel Xeon 6975P-C).", "r²SCAN relaxation in a fixed cell, 2 runs (cell with vacuum): 45 s (39 atoms, 36 k-points, 7 steps) and 73 s (52 atoms, 24 k-points, 6 steps) on 16 vCPUs (AMD EPYC).", "r²SCAN single point, 2 runs: 2.4 min (13 atoms, 1,215 k-points) and 4.5 min (26 atoms, 81 k-points, cell with vacuum) on 4 vCPUs.", "r²SCAN single point, 4 runs: from 19 s (13 atoms, 1,053 k-points) to 2.0 min (26 atoms, 585 k-points) on 16 vCPUs, summing to 4.2 min.", "r²SCAN relaxation in a fixed cell (26 atoms, 42 k-points, cell with vacuum, 4 steps): 29 s on 16 vCPUs (AMD EPYC).", "r²SCAN single point, 2 runs: 26 s (26 atoms, 90 k-points, cell with vacuum) and 66 s (13 atoms, 1,080 k-points) on 16 vCPUs.", "Together these used 4.7 vCPU-hours.", "These runs were for 4 cuts of its faces together."]}}